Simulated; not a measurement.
{"fragment": "CH2", "formula": "CH2", "face": "CoSi₂(110)", "about": "Part of a network of reactions for the thermal atomic layer deposition of CoSi2 on itself. The slab was cut from the crystal at rev-vdW-DF2's lattice (a = 5.349 Å), and is 7.6 Å thick, with its lowest 60% of atoms held and Co and Si outermost. In rev-vdW-DF2 its surface energy is 16% above that of the lowest face that was tried, (111), at chemical potentials midway between those of the film's equilibria with its two neighbouring solids. In rev-vdW-DF2's tests of this slab with Cl, CO and an adatom, a finer k-mesh than the energies' moved an energy of adsorption by up to 0.03 eV (1.8%), a wider cell (where the site was the same) by 0.02 eV (1.3%), and more held layers by 0.03 eV (1.8%), where the percentages are of those energies' mean size.", "method": "Plane-wave PAW DFT. rev-vdW-DF2 made the structures and vibrations, from starts that learned potentials proposed, and r²SCAN+rVV10, optB88-vdW and RPBE are single points on those structures. optB88-vdW is close kin to rev-vdW-DF2, so their agreement shows little, and RPBE has no dispersion, so it binds large fragments too weakly. A star marks what is adsorbed. Each fragment is alone in its cell on a clean face, where a film that grows is crowded and rough. Energies are electronic, with no zero-point energy unless they say so. The slab is Co30Si60, with its lowest 54 atoms held, in a cell of 1.21 nm² by 22.5 Å, with a dipole correction. Its k-mesh is 2×2 shifted for structures and 3×3 shifted for energies, which are extrapolated from a Gaussian smearing of 0.2 eV. Each energy had a search for lower electronic states. rev-vdW-DF2's also tested for a magnet, and the other methods have spin only where it found one. Free molecules and solids were relaxed in rev-vdW-DF2 too, in cells and meshes of their own, and each method has one cutoff for them and the slab. Atoms count as bonded within 1.22 times the sum of their covalent radii plus 0.1 Å, and hollows of different stacking aren't told apart. Wavenumbers are with the slab held still, so by the reduced mass the stretch of a bond to one of its atoms is too low, by up to about half where that atom is much the lighter.", "search": "The learned potential PET-MAD relaxed 32 starts, which were made by docking it at random sites. It then tried 16 changes to the lowest. Another learned potential relaxed 96 more starts. DFT relaxed 2 of the proposed structures.", "known_errors": ["Against 9 binding energies of H, O and small molecules on Ru, Rh and Ir, derived from measurements, the mean absolute error was 0.33 eV (29% of the mean size) in rev-vdW-DF2, 0.49 (43%) in r²SCAN+rVV10, 0.33 (29%) in optB88-vdW and 0.29 (25%) in RPBE. In rev-vdW-DF2, all of them were too strong. RPBE's error is mostly that of NH₃ and two alkanes, which it binds too weakly or not at all. In rev-vdW-DF2, 7 differences between them of over 0.2 eV (0.61 on average) were 25% off, and 100% had the right sign. So rev-vdW-DF2 missed our pass mark (0.2 eV and 25%, with differences under 50% off and 85% right in sign). Trends between faces are barely tested. No measured case had a halogen, a precursor or a large ligand, or was on Mo or a compound.", "A random 75 early fragments were searched again, about three times as hard and from another seed. In rev-vdW-DF2 that found a state over 0.1 eV lower (3% of a mean formation energy) in 6 of them, by at most 0.8 eV. The larger ones among them had had about 50 to 65 starts on PET-MAD, where later ones have 112."], "formation_energy_eV": {"reaction": "CH4(g) → CH2* + H2(g)", "rev-vdW-DF2": 0.38, "r²SCAN+rVV10": 0.34, "optB88-vdW": 0.35, "RPBE": 0.77, "range": "0.43 eV, 93% of their mean size (0.04 eV without RPBE)", "signs": "agree"}, "in_rev-vdW-DF2": {"bonded": "C to 2 Si", "bonds_to_the_slab_Å": {"C1–Si(s)": [1.92, 1.92]}, "own_bonds_Å": {"C1–H2": 1.1, "C1–H3": 1.1}, "bader_charge_e": -1.22, "bader_charges_e": {"C1": -1.31, "H2": 0.05, "H3": 0.05}, "work_function_eV": {"clean": 5.09, "with_it": 4.92}, "largest_move_of_a_slab_atom_Å": 0.08, "wavenumbers_cm-1": "161 465 547 568 796 883 1312 2958 3027", "poses_and_their_eV_above_it_on_the_structures_mesh": [["C to 2 Si", 0.0], ["C to 1 Co and 1 Si", 0.3]], "structure_Å": "C1 0.00 0.00 1.34; H2 0.30 -0.85 1.96; H3 -0.30 0.85 1.97; Si(s) -1.29 -0.46 0.00; Si(s) 1.29 0.46 0.00"}, "run_times": ["a search for a fragment's poses with the learned potential PET-MAD (93 atoms): 131 s on 16 vCPUs (AMD EPYC).", "relaxations with a learned potential, and not DFT (93 atoms): 10 s on one shared H100.", "rev-vdW-DF2 relaxation of a slab, 3 runs (90 to 93 atoms): 25 to 232 s each on 16 vCPUs (AMD EPYC, Intel Xeon).", "rev-vdW-DF2 single point on a slab, with a search for lower electronic states, 3 runs (90 to 93 atoms): 28 to 241 s each on 16 vCPUs (AMD EPYC).", "r²SCAN+rVV10 single point on a slab, with a search for lower electronic states, 2 runs (90 to 93 atoms): 234 to 395 s each on 16 vCPUs (Intel Xeon).", "optB88-vdW single point on a slab, with a search for lower electronic states, 2 runs (90 to 93 atoms): 46 to 55 s each on 16 vCPUs (AMD EPYC, Intel Xeon).", "RPBE single point on a slab, with a search for lower electronic states, 2 runs (90 to 93 atoms): 50 to 73 s each on 16 vCPUs (Intel Xeon).", "rev-vdW-DF2 force constants of an adsorbate by finite differences in the DFT code (93 atoms): 342 s on 16 vCPUs (Intel Xeon)."]}